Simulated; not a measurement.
{"formula": "MgHf3Ir4", "space_group": "R-3m", "property": "magnetic moments under pressure", "method": {"name": "r²SCAN, from cells of slightly less and more volume with the shape and atoms relaxed, at 0 K", "program": "dft", "known_error": "In our tests of r²SCAN on three strongly magnetic metals, the net moment's fall with pressure was within 12% of the measured one in two of them, but three times too small in YFe₂, and in 29 crystals whose d ln m/d ln V was 1 or more, another meta-GGA found no magnetic order in half, and typically differed by a factor of two in the rest."}, "notes": ["The values leave out spin–orbit coupling.", "The remaining notes are on the crystal's structure and ground state.", "The magnetic orders were compared without spin–orbit coupling, which is strong on Ir, and can change which is lowest."], "caution": "Some of these results are doubtful; see the notes after them.", "values": {"log_moment_slope_with_log_volume": 4.59, "hydrostatic_bulk_modulus_GPa": 201}, "structure": {"cell": {"a": 4.578, "c": 22.417}, "sites": [["Mg", "3a", 0, 0, 0], ["Hf", "3b", 0, 0, 0.5], ["Hf", "6c", 0, 0, 0.2545], ["Ir", "6c", 0, 0, 0.1282], ["Ir", "6c", 0, 0, 0.3782]], "relaxed_in": "r²SCAN", "starting_structure": "a calculated one from the Alexandria database"}, "ground_state": {"method": "r²SCAN", "program": "dft", "energy_above_hull_meV_per_atom": 55, "magnetic_order": "ferromagnetic", "kind_of_order_is_decided_in_this_method": false}, "notes_on_the_results": {"notes": ["With 2% less and more volume (steps of 0.02 in ln V), and the shape and atoms relaxed, in the same magnetic order, the pressure changes by +4.19 and −3.86 GPa, which is a bulk modulus of 201 GPa. Each 1% of volume changes a by 0.33% and c by 0.34%.", "The integral of the spin density's size, which is 0.20 μB per atom, changes by −9.81% when squeezed and by +8.57% when stretched, so d ln m/d ln V is 4.59. The net moment changes by −0.112 and +0.094 μB per formula unit.", "In this method a strain lowers the structure's energy, so it is mechanically unstable, and these results are for it with its symmetry kept.", "The remaining notes are on the crystal's structure and ground state.", "The magnetic order is undecided, since the lowest states are too close to rank with confidence. DFT often gives a metal weak moments that the real one lacks, so this one's may not be real."]}, "run_times": {"this_property": ["r²SCAN relaxation in a fixed cell, 5 runs (8 atoms, 864 k-points, spin-polarised): from 23 s (3 steps) to 87 s (4 steps) on 16 vCPUs, summing to 4.2 min."]}}